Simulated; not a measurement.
{"subject": "Diffusion of In along the Σ5 (210)[001] symmetric tilt boundary of Mo (bcc)", "series": ["Solutes and the host's own atoms diffusing along the Σ5 (210)[001] symmetric tilt boundary of Mo (bcc), in which the moving element changes", "Diffusion of In along grain boundaries of Mo (bcc), in which the boundary changes", "Diffusion of In along the Σ5 (210)[001] symmetric tilt boundary of metals, in which the host changes"], "method": "Plane-wave PAW r²SCAN, at a cutoff of 450 eV, with no spin–orbit coupling, zero-point energy, tunnelling or entropy. The periodic cell has 146 sites and one defect, 7.0 Å from its images. Its size is fixed, as are the atoms at its second boundary, 13.1 Å away. The perfect crystal's cell has 128 sites, and meshes that are about as dense. A learned potential proposed the defect's forms and the hops between them, some of several atoms at once, within about 4.5 Å of the boundary. An optimiser of ours then relaxed on r²SCAN's forces the forms that might be lowest, and the forms and saddles of the lowest routes, aiming at 0.03 eV/Å, on 4 k-points and with a Gaussian smearing of 0.25 eV. Those runs had no spin. It passed by those of the host's hops that the potential, corrected by the case's DFT results, put about 0.3 eV or more under their route's top. For some lesser hop it found only a path that stays under the route's top, and no saddle. Hops in which atoms pass from site to site in a ring round the cell were left out. Each relaxed hop was traced from end to end, in steps that move no atom by more than about 1 Å, so a short one may have no points but its ends and its top. No frequencies were calculated. Each energy is a single point on 24 k-points, with a search for lower electronic states, extrapolated from a smearing of 0.15 eV. There the program solves a few k-points and interpolates to the rest, and the search's trials take a coarser mesh. The other methods are such single points on r²SCAN's deciding structures, on 24 k-points, scaled to their own volume of Mo: PBEsol (300 eV, lengths × 0.9932) and RPBE (300 eV, lengths × 1.008). Lengths, charges and moments are r²SCAN's. A route is a chain of hops that carries In on without end, at least partly along the named direction, and its migration barrier is its highest point over that defect's lowest form. A guest and its vacancy or extra atom travel together, within about half the cell's width, so routes on which they part are left out. Each activation energy counts from the lowest state in its own cell, so where the boundary binds the mover it can have a higher one than the crystal and still carry more. An activation energy adds the cost of forming that defect from the lowest state of In in the same cell, with the host's atoms taken from or given to the perfect crystal.", "known_errors": "In random cases without a gap, a second search, twice as hard and on another potential, changed the easiest direction's value by 0.03 eV on average (2% of the mean value), and by over 0.1 eV in 4 of 32, and the other direction's by 0.02 eV on average (1% of the mean value), and by over 0.1 eV in 3 of 32. In tests, mostly of metals' grain boundaries, a new search in a cell of about twice the area changed the easiest direction's value by 0.15 eV on average (8% of the mean value), and by over 0.1 eV in 7 of 12, and the other direction's by 0.13 eV on average (6% of the mean value), and by over 0.1 eV in 3 of 11. One ordered boundary or interface at 0 K isn't a real one, which is more disordered and has many routes.", "lab_check": "This sort missed its lab check, of activation energies in metals. Differences between guests in one metal were off by 0.41 eV, or 148% of their measured size. Differences between metals' self-diffusion were off by 0.50 eV, or 54% of their measured size. Most guests' measurements are of the triple product, which includes segregation, and were compared with the route's top over the guest in the perfect crystal. The median of three of our higher-energy boundaries stood for a polycrystal. Each was taken in its easiest direction, though a real polycrystal needs the harder ones too.", "clean_boundary": {"method": "r²SCAN", "crystal": "bcc", "sigma": 5, "disorientation_deg": 36.87, "energy_J_m2": 2.16, "excess_volume_A": 0.24, "work_of_separation_J_m2": 4.6, "roomiest_hole_radius_A": 2.07, "roomiest_hole_radius_in_the_bulk_A": 1.76, "repeat_in_coincidence_cells": 4, "found_by": "A search of 8,089 trials on interatomic potentials, ranked by the learned PET-MAD, varied the grains' slide, the boundary's number of atoms and its repeat, at the crystal's composition. r²SCAN relaxed the lowest candidates, and this is the lowest of those that ended soundly, or the simplest that ties with it. Another form lies within 3% of its energy."}, "doubts": ["Some of these results are doubtful; see the notes after them."], "in_the_perfect_crystal": [{"defect": "In on a site", "searched": {"PET-MAD": {"starts": 5, "forms": 1}, "r²SCAN": {"forms": 1}}, "forms": [{"form": "A", "In": {"neighbours_A": {"Mo": [2.8, 2.8, 2.81, 2.81, 2.81, 2.81, 2.81, 2.81, 3.13, 3.13, 3.13, 3.13, 3.13, 3.13]}, "next_atom_beyond_those_A": 4.47, "Voronoi_volume_A3": 16.6, "from_the_nearest_Mo_site_A": 0.0, "Bader_charge_e": -0.07}, "over_the_lowest_form_eV": {"r²SCAN": 0.0}}], "lowest_form_over_the_lowest_state_of_In_here_eV": {"r²SCAN": 0.0, "PBEsol": 0.0, "RPBE": 0.0}}, {"defect": "In in place of Mo, with one Mo vacancy", "searched": {"PET-MAD": {"starts": 25, "forms": 6, "paths": 13}, "r²SCAN": {"forms": 2, "paths": 2}}, "forms": [{"form": "A", "In": {"neighbours_A": {"Mo": [2.76, 2.76, 2.76, 2.87, 2.87, 2.87, 2.99, 3.0, 3.0, 3.02, 3.29, 3.29, 3.29]}, "next_atom_beyond_those_A": 4.21, "Voronoi_volume_A3": 18.7, "from_the_nearest_Mo_site_A": 0.28, "Bader_charge_e": -0.05}, "emptiest_Mo_site_before_it_was_emptied": {"neighbours_A": {"Mo": [2.73, 2.73, 2.73, 2.73, 2.73, 2.73, 2.73, 2.73, 3.15, 3.15, 3.15, 3.15, 3.15, 3.15]}, "next_atom_beyond_those_A": 4.46, "Voronoi_volume_A3": 15.6}, "nearest_atom_to_that_site_now_A": 2.45, "In_to_that_A": 2.45, "over_the_lowest_form_eV": {"r²SCAN": 0.0}}, {"form": "B", "In": {"neighbours_A": {"Mo": [2.8, 2.81, 2.81, 2.81, 2.81, 2.81, 2.82, 2.82, 3.12, 3.12, 3.12, 3.12, 3.15, 3.15]}, "next_atom_beyond_those_A": 4.45, "Voronoi_volume_A3": 16.6, "from_the_nearest_Mo_site_A": 0.02, "Bader_charge_e": -0.06}, "emptiest_Mo_site_before_it_was_emptied": {"neighbours_A": {"Mo": [2.73, 2.73, 2.73, 2.73, 2.73, 2.73, 2.73, 2.73, 3.15, 3.15, 3.15, 3.15, 3.15, 3.15]}, "next_atom_beyond_those_A": 4.46, "Voronoi_volume_A3": 15.6}, "nearest_atom_to_that_site_now_A": 2.68, "In_to_that_A": 4.44, "over_the_lowest_form_eV": {"r²SCAN": 0.57}}], "lowest_form_over_the_lowest_state_of_In_here_eV": {"r²SCAN": 2.49, "PBEsol": 2.42, "RPBE": 2.2}, "main_hops": [{"hop": 1, "between_forms": ["A", "A"], "atoms_that_move_A": [["In", 2.17]], "In_at_the_top": {"neighbours_A": {"Mo": [2.73, 2.73, 2.73, 2.73, 2.73, 2.73]}, "next_atom_beyond_those_A": 3.4, "Voronoi_volume_A3": 20.2, "Bader_charge_e": 0.03}, "top_over_its_two_ends_eV": {"r²SCAN": [0.55, 0.55]}, "top_over_the_lowest_form_eV": {"r²SCAN": 0.55}}, {"hop": 2, "between_forms": ["A", "B"], "atoms_that_move_A": [["Mo", 2.67]], "Mo_at_the_top": {"neighbours_A": {"Mo": [2.64, 2.66, 2.66, 2.7, 2.7, 2.76, 3.2, 3.2], "In": [3.07]}, "next_atom_beyond_those_A": 3.59, "Voronoi_volume_A3": 19.1, "Bader_charge_e": 0.11}, "top_over_its_two_ends_eV": {"r²SCAN": [1.62, 1.05]}, "top_over_the_lowest_form_eV": {"r²SCAN": 1.62}}], "lowest_route_in_any_direction": {"hops_in_a_repeat": 7, "repeat_A": 2.74, "highest_hop": 2, "migration_barrier_eV": {"r²SCAN": 1.62, "PBEsol": 1.52, "RPBE": 1.46}}}, {"defect": "In as an interstitial, or on a site beside an interstitial Mo atom", "not_calculated": "The learned potential put this defect's forms, and any routes that it found, over 1 eV above another's."}], "at_the_boundary": [{"defect": "In on a site", "searched": {"PET-MAD": {"starts": 43, "forms": 27}, "r²SCAN": {"forms": 4}}, "forms": [{"form": "A", "In": {"height_A": 1.12, "neighbours_A": {"Mo": [2.88, 2.89, 2.92, 2.94, 3.0, 3.06, 3.11, 3.11, 3.13, 3.13, 3.13, 3.16, 3.17, 3.5, 3.52]}, "next_atom_beyond_those_A": 4.1, "Voronoi_volume_A3": 19.3, "from_the_nearest_Mo_site_A": 0.29, "Bader_charge_e": -0.05}, "over_the_lowest_form_eV": {"r²SCAN": 0.0}}, {"form": "B", "In": {"height_A": 1.12, "neighbours_A": {"Mo": [2.88, 2.89, 2.93, 2.93, 3.02, 3.04, 3.11, 3.12, 3.12, 3.13, 3.14, 3.16, 3.17, 3.5, 3.52]}, "next_atom_beyond_those_A": 4.1, "Voronoi_volume_A3": 19.3, "from_the_nearest_Mo_site_A": 0.32, "Bader_charge_e": -0.05}, "over_the_lowest_form_eV": {"r²SCAN": 0.04}}, {"form": "C", "In": {"height_A": 1.13, "neighbours_A": {"Mo": [2.88, 2.89, 2.91, 2.94, 2.99, 3.07, 3.1, 3.11, 3.13, 3.13, 3.14, 3.15, 3.18, 3.5, 3.53]}, "next_atom_beyond_those_A": 4.1, "Voronoi_volume_A3": 19.3, "from_the_nearest_Mo_site_A": 0.36, "Bader_charge_e": -0.05}, "host_atoms_well_off_their_sites": 1, "over_the_lowest_form_eV": {"r²SCAN": 0.08}}], "lowest_form_over_the_lowest_state_of_In_here_eV": {"r²SCAN": 0.0, "PBEsol": 0.0, "RPBE": 0.0}}, {"defect": "In in place of Mo, with one Mo vacancy", "searched": {"PET-MAD": {"starts": 329, "forms": 356, "paths": 879}, "r²SCAN": {"forms": 84, "paths": 42, "further_tops_looked_at": 50}}, "forms": [{"form": "A", "In": {"height_A": 1.04, "neighbours_A": {"Mo": [2.88, 2.91, 2.91, 2.95, 2.99, 3.06, 3.12, 3.13, 3.14, 3.15, 3.16, 3.19, 3.2]}, "next_atom_beyond_those_A": 3.56, "Voronoi_volume_A3": 19.5, "from_the_nearest_Mo_site_A": 0.39, "Bader_charge_e": 0.0}, "emptiest_Mo_site_before_it_was_emptied": {"height_A": 0.29, "neighbours_A": {"Mo": [2.51, 2.57, 2.59, 2.64, 2.72, 2.76, 2.78, 2.94, 3.03]}, "next_atom_beyond_those_A": 3.26, "Voronoi_volume_A3": 15.8}, "nearest_atom_to_that_site_now_A": 1.53, "In_to_that_A": 6.6, "host_atoms_well_off_their_sites": 2, "over_the_lowest_form_eV": {"r²SCAN": 0.0}}, {"form": "B", "In": {"height_A": 1.04, "neighbours_A": {"Mo": [2.87, 2.91, 2.91, 2.95, 2.99, 3.05, 3.11, 3.13, 3.15, 3.16, 3.16, 3.2, 3.21]}, "next_atom_beyond_those_A": 3.57, "Voronoi_volume_A3": 19.5, "from_the_nearest_Mo_site_A": 0.48, "Bader_charge_e": -0.0}, "emptiest_Mo_site_before_it_was_emptied": {"height_A": 0.29, "neighbours_A": {"Mo": [2.51, 2.57, 2.59, 2.64, 2.72, 2.76, 2.78, 2.94, 3.03]}, "next_atom_beyond_those_A": 3.26, "Voronoi_volume_A3": 15.8}, "nearest_atom_to_that_site_now_A": 1.57, "In_to_that_A": 3.83, "host_atoms_well_off_their_sites": 2, "over_the_lowest_form_eV": {"r²SCAN": 0.02}}, {"form": "C", "In": {"height_A": 2.27, "neighbours_A": {"Mo": [2.7, 2.77, 2.8, 2.84, 2.88, 2.88, 2.89, 3.03, 3.11, 3.18, 3.21, 3.23]}, "next_atom_beyond_those_A": 3.96, "Voronoi_volume_A3": 18.2, "from_the_nearest_Mo_site_A": 0.12, "Bader_charge_e": -0.21}, "emptiest_Mo_site_before_it_was_emptied": {"height_A": 0.29, "neighbours_A": {"Mo": [2.51, 2.57, 2.59, 2.64, 2.72, 2.76, 2.78, 2.94, 3.03]}, "next_atom_beyond_those_A": 3.26, "Voronoi_volume_A3": 15.8}, "nearest_atom_to_that_site_now_A": 1.52, "In_to_that_A": 4.94, "host_atoms_well_off_their_sites": 2, "over_the_lowest_form_eV": {"r²SCAN": 0.51}}, {"form": "D", "In": {"height_A": 1.07, "neighbours_A": {"Mo": [2.66, 2.69, 2.75, 2.77, 2.81, 2.82, 2.91, 2.92, 3.09, 3.16, 3.17, 3.17]}, "next_atom_beyond_those_A": 4.08, "Voronoi_volume_A3": 17.1, "from_the_nearest_Mo_site_A": 0.22, "Bader_charge_e": -0.28}, "emptiest_Mo_site_before_it_was_emptied": {"height_A": 0.29, "neighbours_A": {"Mo": [2.51, 2.57, 2.59, 2.64, 2.72, 2.76, 2.78, 2.94, 3.03]}, "next_atom_beyond_those_A": 3.26, "Voronoi_volume_A3": 15.8}, "nearest_atom_to_that_site_now_A": 1.53, "In_to_that_A": 5.34, "host_atoms_well_off_their_sites": 2, "over_the_lowest_form_eV": {"r²SCAN": 0.84}}, {"form": "E", "In": {"height_A": 1.31, "neighbours_A": {"Mo": [2.76, 2.78, 2.84, 2.9, 2.94, 3.06, 3.08, 3.15, 3.16, 3.25, 3.29, 3.34, 3.34, 3.49]}, "next_atom_beyond_those_A": 3.84, "Voronoi_volume_A3": 19.5, "from_the_nearest_Mo_site_A": 0.27, "Bader_charge_e": -0.03}, "emptiest_Mo_site_before_it_was_emptied": {"height_A": 2.37, "neighbours_A": {"Mo": [2.58, 2.67, 2.7, 2.71, 2.72, 2.75, 2.77, 3.0, 3.08, 3.09, 3.1, 3.11, 3.22]}, "next_atom_beyond_those_A": 4.1, "Voronoi_volume_A3": 15.8}, "nearest_atom_to_that_site_now_A": 1.57, "In_to_that_A": 2.58, "host_atoms_well_off_their_sites": 1, "over_the_lowest_form_eV": {"r²SCAN": 1.65}}, {"form": "F", "In": {"height_A": 1.04, "neighbours_A": {"Mo": [2.87, 2.89, 2.9, 2.96, 2.97, 3.11, 3.12, 3.13, 3.13, 3.16, 3.17, 3.2, 3.55, 3.58]}, "next_atom_beyond_those_A": 4.03, "Voronoi_volume_A3": 20.9, "from_the_nearest_Mo_site_A": 0.41, "Bader_charge_e": -0.06}, "emptiest_Mo_site_before_it_was_emptied": {"height_A": 1.43, "neighbours_A": {"Mo": [2.7, 2.75, 2.79, 2.8, 2.81, 2.86, 2.89, 3.09, 3.17, 3.27, 3.3, 3.3, 3.32, 3.32, 3.39]}, "next_atom_beyond_those_A": 4.27, "Voronoi_volume_A3": 17.8}, "nearest_atom_to_that_site_now_A": 2.61, "In_to_that_A": 2.93, "over_the_lowest_form_eV": {"r²SCAN": 1.93}}, {"form": "G", "In": {"height_A": 1.51, "neighbours_A": {"Mo": [2.72, 2.78, 2.8, 2.8, 2.82, 2.83, 2.86, 3.18, 3.19, 3.28]}, "next_atom_beyond_those_A": 3.77, "Voronoi_volume_A3": 19.8, "from_the_nearest_Mo_site_A": 0.7, "Bader_charge_e": -0.09}, "emptiest_Mo_site_before_it_was_emptied": {"height_A": 3.07, "neighbours_A": {"Mo": [2.65, 2.65, 2.7, 2.71, 2.72, 2.72, 2.73, 2.73]}, "next_atom_beyond_those_A": 3.11, "Voronoi_volume_A3": 15.5}, "nearest_atom_to_that_site_now_A": 1.96, "In_to_that_A": 1.96, "over_the_lowest_form_eV": {"r²SCAN": 2.18}}], "main_hops": [{"hop": 1, "between_forms": ["E", "C"], "atoms_that_move_A": [["In", 2.58], ["Mo", 2.34], ["Mo", 1.69], ["Mo", 1.11]], "In_at_the_top": {"height_A": 2.32, "neighbours_A": {"Mo": [2.74, 2.76, 2.78, 2.79, 2.83, 2.88, 2.94, 2.99, 3.01, 3.24, 3.37]}, "next_atom_beyond_those_A": 3.68, "Voronoi_volume_A3": 18.9, "Bader_charge_e": -0.18}, "top_over_its_two_ends_eV": {"r²SCAN": [0.98, 2.12]}, "top_over_the_lowest_form_eV": {"r²SCAN": 2.63}}, {"hop": 2, "between_forms": ["F", "F"], "atoms_that_move_A": [["In", 2.55], ["Mo", 1.37], ["Mo", 1.11], ["Mo", 1.11], ["Mo", 1.07], ["Mo", 1.07]], "In_at_the_top": {"height_A": 0.01, "neighbours_A": {"Mo": [2.67, 2.77, 2.77, 3.01, 3.01, 3.09, 3.1, 3.34, 3.35]}, "next_atom_beyond_those_A": 3.53, "Voronoi_volume_A3": 23.0, "Bader_charge_e": 0.08}, "top_over_its_two_ends_eV": {"r²SCAN": [0.92, 0.92]}, "top_over_the_lowest_form_eV": {"r²SCAN": 2.85}}, {"hop": 3, "between_forms": ["G", "D"], "atoms_that_move_A": [["Mo", 2.71], ["Mo", 2.57], ["Mo", 1.43]], "Mo_at_the_top": {"height_A": 2.74, "neighbours_A": {"Mo": [2.63, 2.63, 2.65, 2.66, 2.68, 2.72, 2.92, 3.26, 3.28, 3.35, 3.4], "In": [3.03]}, "next_atom_beyond_those_A": 3.93, "Voronoi_volume_A3": 17.6, "Bader_charge_e": 0.07}, "top_over_its_two_ends_eV": {"r²SCAN": [0.87, 2.21]}, "top_over_the_lowest_form_eV": {"r²SCAN": 3.05}}], "lowest_route_along_[001]": {"hops_in_a_repeat": 52, "repeat_A": {"[001]": 12.6, "[1-20]": 0.0}, "highest_hop": 2, "migration_barrier_eV": {"r²SCAN": 2.85, "PBEsol": 3.0, "RPBE": 2.7}}, "lowest_route_along_[1-20]": {"hops_in_a_repeat": 23, "repeat_A": {"[001]": 0.0, "[1-20]": 7.04}, "highest_hop": 3, "migration_barrier_eV": {"r²SCAN": 3.05, "PBEsol": 2.96, "RPBE": 2.84}}}, {"defect": "In as an interstitial, or on a site beside an interstitial Mo atom", "searched": {"PET-MAD": {"starts": 344, "forms": 237, "paths": 3763}, "r²SCAN": {"forms": 57, "paths": 23, "further_tops_looked_at": 49}}, "forms": [{"form": "A", "In": {"height_A": 1.13, "neighbours_A": {"Mo": [2.86, 2.88, 2.91, 2.92, 2.94, 3.03, 3.08, 3.13, 3.14, 3.14, 3.15, 3.16, 3.21, 3.48, 3.57]}, "next_atom_beyond_those_A": 4.17, "Voronoi_volume_A3": 19.1, "from_the_nearest_Mo_site_A": 0.3, "Bader_charge_e": -0.04}, "Mo_atom_farthest_off_a_site": {"height_A": 0.09, "neighbours_A": {"Mo": [2.31, 2.35]}, "next_atom_beyond_those_A": 2.61, "Voronoi_volume_A3": 14.9, "from_the_nearest_Mo_site_A": 1.66}, "In_to_that_A": 5.23, "host_atoms_well_off_their_sites": 1, "over_the_lowest_form_eV": {"r²SCAN": 0.0}}, {"form": "B", "In": {"height_A": 1.12, "neighbours_A": {"Mo": [2.86, 2.89, 2.93, 2.94, 2.94, 3.05, 3.08, 3.08, 3.13, 3.14, 3.15, 3.15, 3.21, 3.5, 3.56]}, "next_atom_beyond_those_A": 4.16, "Voronoi_volume_A3": 19.2, "from_the_nearest_Mo_site_A": 0.29, "Bader_charge_e": -0.05}, "Mo_atom_farthest_off_a_site": {"height_A": 0.1, "neighbours_A": {"Mo": [2.3, 2.35]}, "next_atom_beyond_those_A": 2.62, "Voronoi_volume_A3": 14.9, "from_the_nearest_Mo_site_A": 1.58}, "In_to_that_A": 5.21, "host_atoms_well_off_their_sites": 1, "over_the_lowest_form_eV": {"r²SCAN": 0.05}}, {"form": "C", "In": {"height_A": 1.08, "neighbours_A": {"Mo": [2.86, 2.87, 2.9, 2.95, 3.0, 3.01, 3.04, 3.09, 3.1, 3.2, 3.21, 3.26, 3.34, 3.55, 3.55, 3.6]}, "next_atom_beyond_those_A": 4.11, "Voronoi_volume_A3": 19.4, "from_the_nearest_Mo_site_A": 0.33, "Bader_charge_e": 0.01}, "Mo_atom_farthest_off_a_site": {"height_A": 0.05, "neighbours_A": {"Mo": [2.31, 2.36, 2.57, 2.62, 2.71, 2.85]}, "next_atom_beyond_those_A": 2.92, "Voronoi_volume_A3": 14.9, "from_the_nearest_Mo_site_A": 1.65}, "In_to_that_A": 2.95, "host_atoms_well_off_their_sites": 1, "over_the_lowest_form_eV": {"r²SCAN": 0.1}}, {"form": "D", "In": {"height_A": 1.17, "neighbours_A": {"Mo": [2.7, 2.71, 2.72, 2.78, 2.8, 2.82, 2.85, 2.9, 2.95, 3.03, 3.21, 3.21]}, "next_atom_beyond_those_A": 3.69, "Voronoi_volume_A3": 16.9, "from_the_nearest_Mo_site_A": 0.16, "Bader_charge_e": -0.15}, "Mo_atom_farthest_off_a_site": {"height_A": 0.15, "neighbours_A": {"Mo": [2.32, 2.44, 2.54, 2.57, 2.71], "In": [2.82]}, "next_atom_beyond_those_A": 3.09, "Voronoi_volume_A3": 15.7, "from_the_nearest_Mo_site_A": 1.73}, "In_to_that_A": 2.82, "host_atoms_well_off_their_sites": 1, "over_the_lowest_form_eV": {"r²SCAN": 0.76}}, {"form": "E", "In": {"height_A": 1.17, "neighbours_A": {"Mo": [2.71, 2.71, 2.72, 2.79, 2.8, 2.82, 2.87, 2.89, 2.95, 3.04, 3.21, 3.21]}, "next_atom_beyond_those_A": 3.68, "Voronoi_volume_A3": 16.9, "from_the_nearest_Mo_site_A": 0.16, "Bader_charge_e": -0.15}, "Mo_atom_farthest_off_a_site": {"height_A": 0.16, "neighbours_A": {"Mo": [2.32, 2.47, 2.53, 2.54, 2.69], "In": [2.82]}, "next_atom_beyond_those_A": 3.13, "Voronoi_volume_A3": 15.8, "from_the_nearest_Mo_site_A": 1.74}, "In_to_that_A": 2.82, "host_atoms_well_off_their_sites": 1, "over_the_lowest_form_eV": {"r²SCAN": 0.77}}, {"form": "F", "In": {"height_A": 1.1, "neighbours_A": {"Mo": [2.72, 2.73, 2.76, 2.78, 2.86, 2.87, 2.9, 2.9, 3.01, 3.1, 3.15, 3.19, 3.23]}, "next_atom_beyond_those_A": 3.74, "Voronoi_volume_A3": 17.0, "from_the_nearest_Mo_site_A": 0.16, "Bader_charge_e": -0.15}, "Mo_atom_farthest_off_a_site": {"height_A": 0.02, "neighbours_A": {"Mo": [2.31, 2.35, 2.55, 2.61, 2.78, 2.82, 2.93, 2.97, 2.99], "In": [2.9]}, "next_atom_beyond_those_A": 3.76, "Voronoi_volume_A3": 14.7, "from_the_nearest_Mo_site_A": 1.68}, "In_to_that_A": 2.9, "host_atoms_well_off_their_sites": 1, "over_the_lowest_form_eV": {"r²SCAN": 0.82}}, {"form": "G", "In": {"height_A": 0.0, "neighbours_A": {"Mo": [2.47, 2.47, 2.69, 2.7, 2.82, 2.83, 2.92, 2.92, 2.93, 2.93]}, "next_atom_beyond_those_A": 3.81, "Voronoi_volume_A3": 15.9, "from_the_nearest_Mo_site_A": 1.75, "Bader_charge_e": -0.38}, "over_the_lowest_form_eV": {"r²SCAN": 1.01}}, {"form": "H", "In": {"height_A": 0.0, "neighbours_A": {"Mo": [2.47, 2.47, 2.69, 2.7, 2.82, 2.84, 2.92, 2.93, 2.93, 2.93]}, "next_atom_beyond_those_A": 3.79, "Voronoi_volume_A3": 15.9, "from_the_nearest_Mo_site_A": 1.69, "Bader_charge_e": -0.37}, "over_the_lowest_form_eV": {"r²SCAN": 1.11}}, {"form": "I", "In": {"height_A": 0.07, "neighbours_A": {"Mo": [2.47, 2.47, 2.64, 2.8, 2.83, 2.85, 2.95, 2.96, 3.02, 3.15]}, "next_atom_beyond_those_A": 3.49, "Voronoi_volume_A3": 16.5, "from_the_nearest_Mo_site_A": 1.7, "Bader_charge_e": -0.31}, "over_the_lowest_form_eV": {"r²SCAN": 1.16}}], "main_hops": [{"hop": 1, "between_forms": ["I", "G"], "atoms_that_move_A": [["In", 3.31]], "In_at_the_top": {"height_A": 0.0, "neighbours_A": {"Mo": [2.46, 2.6, 2.64, 2.7, 2.73, 2.88, 2.96, 2.96]}, "next_atom_beyond_those_A": 3.23, "Voronoi_volume_A3": 17.1, "Bader_charge_e": -0.28}, "top_over_its_two_ends_eV": {"r²SCAN": [0.25, 0.4]}, "top_over_the_lowest_form_eV": {"r²SCAN": 1.41}}, {"hop": 2, "between_forms": ["H", "one that isn't listed"], "atoms_that_move_A": [["In", 3.34]], "In_at_the_top": {"height_A": 0.0, "neighbours_A": {"Mo": [2.46, 2.62, 2.64, 2.69, 2.71, 2.87, 2.97, 2.98, 3.16]}, "next_atom_beyond_those_A": 3.45, "Voronoi_volume_A3": 17.2, "Bader_charge_e": -0.27}, "top_over_the_lowest_form_eV": {"r²SCAN": 1.43}}, {"hop": 3, "between_forms": ["H", "E"], "atoms_that_move_A": [["In", 3.06], ["Mo", 2.74], ["Mo", 2.51]], "In_at_the_top": {"height_A": 0.77, "neighbours_A": {"Mo": [2.56, 2.63, 2.63, 2.78, 2.79, 2.86, 2.98, 3.06, 3.08, 3.17, 3.3]}, "next_atom_beyond_those_A": 3.67, "Voronoi_volume_A3": 17.2, "Bader_charge_e": -0.22}, "top_over_its_two_ends_eV": {"r²SCAN": [1.21, 1.56]}, "top_over_the_lowest_form_eV": {"r²SCAN": 2.32}}, {"hop": 4, "between_forms": ["F", "D"], "atoms_that_move_A": [["Mo", 2.8], ["Mo", 2.67], ["Mo", 2.27]], "Mo_at_the_top": {"height_A": 0.71, "neighbours_A": {"Mo": [2.38, 2.55, 2.55, 2.62, 2.72]}, "next_atom_beyond_those_A": 3.0, "Voronoi_volume_A3": 16.0, "Bader_charge_e": -0.05}, "top_over_its_two_ends_eV": {"r²SCAN": [1.62, 1.68]}, "top_over_the_lowest_form_eV": {"r²SCAN": 2.44}}], "lowest_route_along_[001]": {"hops_in_a_repeat": 5, "repeat_A": {"[001]": 12.6, "[1-20]": 0.0}, "highest_hop": 2, "migration_barrier_eV": {"r²SCAN": 1.43, "PBEsol": 1.38, "RPBE": 1.33}}, "lowest_route_along_[1-20]": {"hops_in_a_repeat": 10, "repeat_A": {"[001]": 0.0, "[1-20]": 7.05}, "highest_hop": 4, "migration_barrier_eV": {"r²SCAN": 2.44, "PBEsol": 2.33, "RPBE": 2.22}}}], "result": {"in the perfect crystal": {"carried_in_r²SCAN_by": "In in place of Mo, with one Mo vacancy", "activation_energy_eV": {"r²SCAN": 4.1, "PBEsol": 3.94, "RPBE": 3.66}}, "along [001]": {"carried_in_r²SCAN_by": "In in place of Mo, with one Mo vacancy", "activation_energy_eV": {"r²SCAN": 3.43, "PBEsol": 3.49, "RPBE": 3.12}}, "along [1-20]": {"carried_in_r²SCAN_by": "In in place of Mo, with one Mo vacancy", "activation_energy_eV": {"r²SCAN": 3.63, "PBEsol": 3.45, "RPBE": 3.26}}, "segregation_energy_eV_negative_if_bound": {"r²SCAN": -1.12, "PBEsol": -1.02, "RPBE": -1.07}, "easiest_top_over_the_lowest_state_in_the_perfect_crystal_eV": {"r²SCAN": 2.31, "PBEsol": 2.43, "RPBE": 2.05}, "easiest_direction_less_the_perfect_crystal_eV": {"r²SCAN": -0.68, "PBEsol": -0.49, "RPBE": -0.54}, "agreement": "The methods agree on the sign. In r²SCAN, PBEsol and RPBE the activation energy is lower along the boundary. They span 0.19 eV, or 28% of the largest.", "with_the_segregation_energy_counted": {"about": "That difference plus the segregation energy is the change in the activation energy of the flux of In, while it's dilute and in equilibrium with the perfect crystal. A strongly bound one soon fills its sites, and then gains less.", "easiest_direction_less_the_perfect_crystal_eV": {"r²SCAN": -1.79, "PBEsol": -1.51, "RPBE": -1.61}, "agreement": "The methods agree on the sign. In r²SCAN, PBEsol and RPBE that flux has a lower activation energy along the boundary. They span 0.28 eV, or 16% of the largest."}, "log10_rates": {"about": "The common logarithm of (kT/h) exp(−E/kT), per second, with that activation energy as E. The prefactor is assumed, and entropies and correlation are left out, so it may be off by a few powers of ten.", "at_100_C": {"easiest direction": {"r²SCAN": -33.4, "PBEsol": -33.7, "RPBE": -29.2, "spread": 4.5}, "perfect crystal": {"r²SCAN": -42.5, "PBEsol": -40.3, "RPBE": -36.5, "spread": 6.0}}, "at_400_C": {"easiest direction": {"r²SCAN": -12.5, "PBEsol": -12.7, "RPBE": -10.2, "spread": 2.5}, "perfect crystal": {"r²SCAN": -17.5, "PBEsol": -16.4, "RPBE": -14.3, "spread": 3.2}}}}, "structures": {"of": "In in place of Mo, with one Mo vacancy, at the boundary, relaxed in r²SCAN", "cell_A": [[12.6031, 0.0, 0.0], [0.0, 7.0453, 0.0], [0.0, 0.0, 26.1918]], "boundary_at_z_A": 13.1, "symbols": "Mo Mo Mo Mo Mo Mo Mo Mo Mo Mo Mo Mo Mo Mo Mo Mo Mo Mo Mo Mo Mo Mo Mo Mo Mo Mo Mo Mo Mo Mo Mo Mo Mo Mo Mo Mo Mo Mo Mo Mo Mo Mo Mo Mo Mo Mo Mo Mo Mo Mo Mo Mo Mo Mo Mo Mo Mo Mo Mo Mo Mo Mo Mo Mo Mo Mo Mo Mo Mo Mo Mo Mo Mo Mo Mo Mo Mo Mo Mo Mo Mo Mo Mo Mo Mo Mo Mo Mo Mo Mo Mo Mo Mo Mo Mo Mo Mo Mo Mo Mo Mo Mo Mo Mo Mo Mo Mo Mo Mo Mo Mo Mo Mo Mo Mo Mo Mo Mo Mo Mo Mo Mo Mo Mo Mo Mo Mo Mo Mo Mo Mo Mo Mo Mo Mo Mo Mo Mo Mo Mo Mo Mo Mo Mo In", "lowest_form_A": [[9.45, 1.68, 0.0], [4.4, 1.76, 0.13], [6.96, 1.77, 0.29], [11.81, 4.15, 1.01], [2.4, 4.18, 1.03], [8.64, 4.18, 1.04], [5.54, 4.22, 1.05], [0.78, 6.44, 1.41], [10.29, 6.4, 1.43], [3.93, 6.38, 1.48], [7.13, 6.35, 1.51], [11.78, 6.35, 24.68], [2.38, 6.38, 24.72], [8.61, 6.4, 24.76], [5.52, 6.44, 24.79], [0.76, 4.22, 25.15], [10.26, 4.18, 25.15], [3.9, 4.18, 25.16], [7.09, 4.15, 25.18], [11.94, 1.77, 25.9], [1.9, 1.76, 26.06], [11.83, 1.44, 2.28], [2.44, 1.44, 2.38], [8.68, 1.42, 2.46], [5.54, 1.42, 2.5], [0.82, 3.56, 3.05], [10.26, 3.56, 3.06], [3.99, 3.57, 3.08], [7.11, 3.56, 3.1], [11.86, 5.71, 3.68], [2.39, 5.7, 3.71], [8.71, 5.69, 3.73], [5.55, 5.69, 3.75], [0.82, 0.74, 4.42], [10.29, 0.74, 4.44], [3.97, 0.74, 4.46], [7.13, 0.74, 4.47], [11.86, 2.89, 5.14], [2.4, 2.89, 5.16], [8.71, 2.88, 5.18], [5.55, 2.89, 5.21], [0.83, 5.0, 5.84], [10.29, 4.99, 5.84], [3.98, 5.0, 5.86], [7.14, 5.0, 5.87], [11.87, 7.11, 6.54], [2.4, 0.07, 6.56], [8.72, 7.11, 6.57], [5.56, 0.07, 6.59], [0.84, 2.18, 7.27], [10.3, 2.18, 7.27], [3.98, 2.18, 7.28], [7.14, 2.17, 7.29], [11.88, 4.31, 7.96], [2.42, 4.31, 7.97], [8.72, 4.3, 7.97], [5.57, 4.3, 7.98], [0.84, 6.43, 8.67], [10.3, 6.42, 8.67], [3.99, 6.43, 8.7], [7.14, 6.42, 8.71], [11.87, 1.48, 9.38], [2.41, 1.48, 9.4], [8.72, 1.47, 9.4], [5.56, 1.48, 9.42], [0.85, 3.64, 10.06], [10.31, 3.63, 10.05], [4.0, 3.62, 10.07], [7.15, 3.61, 10.07], [11.91, 5.76, 10.8], [2.46, 5.75, 10.8], [8.75, 5.74, 10.77], [5.61, 5.74, 10.79], [0.88, 0.79, 11.53], [10.25, 0.78, 11.52], [3.99, 0.77, 11.63], [7.11, 0.75, 11.64], [11.87, 2.94, 12.08], [2.43, 2.96, 12.09], [8.72, 2.91, 12.08], [5.58, 2.94, 12.1], [0.99, 5.27, 12.92], [4.18, 5.29, 12.93], [10.34, 5.23, 12.9], [7.31, 5.28, 12.94], [0.81, 2.92, 14.12], [10.19, 2.92, 14.12], [3.92, 2.84, 14.13], [7.06, 2.84, 14.14], [2.31, 0.58, 14.5], [8.66, 0.59, 14.5], [5.49, 0.59, 14.46], [0.76, 5.51, 15.46], [10.05, 5.54, 15.43], [3.82, 5.57, 15.39], [6.95, 5.57, 15.39], [11.76, 3.42, 16.16], [2.31, 3.42, 16.16], [8.59, 3.43, 16.16], [5.45, 3.42, 16.17], [0.74, 1.3, 16.76], [10.16, 1.3, 16.76], [3.89, 1.28, 16.76], [7.02, 1.29, 16.77], [11.75, 6.28, 17.46], [2.31, 6.26, 17.49], [8.59, 6.27, 17.5], [5.45, 6.27, 17.49], [0.73, 4.14, 18.23], [10.18, 4.14, 18.23], [3.88, 4.14, 18.23], [7.03, 4.14, 18.24], [11.76, 2.04, 18.92], [2.32, 2.03, 18.91], [8.61, 2.03, 18.92], [5.46, 2.03, 18.93], [0.74, -0.06, 19.6], [10.18, 6.98, 19.61], [3.9, -0.06, 19.62], [7.04, 6.98, 19.64], [11.77, 4.89, 20.31], [2.32, 4.88, 20.33], [8.62, 4.88, 20.34], [5.47, 4.88, 20.35], [0.74, 2.78, 20.99], [10.19, 2.78, 21.01], [3.9, 2.78, 21.04], [7.04, 2.78, 21.06], [11.78, 0.65, 21.72], [2.33, 0.65, 21.73], [8.61, 0.65, 21.75], [5.48, 0.65, 21.77], [0.75, 5.62, 22.44], [10.2, 5.62, 22.45], [3.9, 5.63, 22.48], [7.05, 5.64, 22.5], [11.8, 3.5, 23.1], [2.32, 3.5, 23.12], [8.65, 3.5, 23.14], [5.48, 3.5, 23.15], [0.76, 1.36, 23.7], [10.23, 1.37, 23.73], [3.87, 1.38, 23.82], [7.07, 1.4, 23.91], [11.8, 7.54, 14.13]], "top_of_the_easiest_route_A": [[9.45, 1.68, 0.0], [4.4, 1.76, 0.13], [6.96, 1.77, 0.29], [11.81, 4.15, 1.01], [2.4, 4.18, 1.03], [8.64, 4.18, 1.04], [5.54, 4.22, 1.05], [0.78, 6.44, 1.41], [10.29, 6.4, 1.43], [3.93, 6.38, 1.48], [7.13, 6.35, 1.51], [11.78, 6.35, 24.68], [2.38, 6.38, 24.72], [8.61, 6.4, 24.76], [5.52, 6.44, 24.79], [0.76, 4.22, 25.15], [10.26, 4.18, 25.15], [3.9, 4.18, 25.16], [7.09, 4.15, 25.18], [11.94, 1.77, 25.9], [1.9, 1.76, 26.06], [11.81, 1.42, 2.27], [2.42, 1.41, 2.37], [8.65, 1.39, 2.45], [5.52, 1.39, 2.48], [0.8, 3.52, 3.02], [10.23, 3.53, 3.04], [3.96, 3.54, 3.07], [7.08, 3.53, 3.09], [11.82, 5.67, 3.66], [2.36, 5.66, 3.69], [8.66, 5.66, 3.72], [5.51, 5.66, 3.74], [0.78, 0.7, 4.4], [10.24, 0.69, 4.42], [3.93, 0.7, 4.45], [7.08, 0.7, 4.47], [11.8, 2.83, 5.1], [2.36, 2.84, 5.14], [8.65, 2.84, 5.17], [5.5, 2.84, 5.2], [0.77, 4.93, 5.8], [10.22, 4.94, 5.82], [3.92, 4.95, 5.85], [7.07, 4.94, 5.86], [11.79, 7.05, 6.5], [2.34, -0.0, 6.52], [8.64, 7.05, 6.56], [5.49, 0.0, 6.59], [0.77, 2.11, 7.22], [10.21, 2.11, 7.23], [3.91, 2.11, 7.26], [7.05, 2.11, 7.3], [11.78, 4.22, 7.88], [2.34, 4.23, 7.92], [8.62, 4.22, 7.96], [5.48, 4.22, 8.0], [0.76, 6.35, 8.61], [10.19, 6.36, 8.63], [3.91, 6.36, 8.69], [7.04, 6.35, 8.7], [11.76, 1.4, 9.33], [2.32, 1.39, 9.32], [8.62, 1.39, 9.4], [5.48, 1.38, 9.46], [0.74, 3.54, 9.98], [10.22, 3.52, 10.01], [3.88, 3.52, 10.04], [7.04, 3.53, 10.09], [11.76, 5.66, 10.59], [2.29, 5.67, 10.68], [8.66, 5.65, 10.72], [5.45, 5.6, 10.85], [0.65, 0.67, 11.46], [10.13, 0.69, 11.6], [6.99, 0.61, 11.66], [11.8, 2.84, 12.04], [2.27, 2.72, 11.95], [8.68, 2.9, 12.07], [5.48, 2.83, 12.1], [0.62, 5.21, 12.81], [10.69, 5.33, 12.93], [3.14, 4.73, 13.1], [8.19, 5.34, 13.24], [5.65, 5.22, 13.4], [0.82, 2.82, 14.09], [10.23, 2.9, 14.12], [4.04, 2.72, 14.24], [7.11, 2.85, 14.15], [11.92, 0.61, 14.52], [8.78, 0.69, 14.59], [5.66, 0.67, 14.73], [0.88, 5.6, 15.34], [10.24, 5.65, 15.46], [4.01, 5.67, 15.52], [7.15, 5.66, 15.6], [11.87, 3.54, 16.1], [2.42, 3.52, 16.15], [8.69, 3.52, 16.18], [5.56, 3.54, 16.22], [0.82, 1.38, 16.73], [10.28, 1.39, 16.78], [3.98, 1.39, 16.88], [7.15, 1.4, 16.86], [11.86, 6.35, 17.49], [2.4, 6.36, 17.5], [8.72, 6.36, 17.56], [5.55, 6.35, 17.59], [0.82, 4.22, 18.2], [10.28, 4.22, 18.23], [3.97, 4.23, 18.28], [7.13, 4.22, 18.31], [11.85, 2.11, 18.89], [2.39, 2.11, 18.93], [8.7, 2.11, 18.96], [5.54, 2.11, 18.97], [0.81, -0.0, 19.6], [10.27, 7.05, 19.63], [3.96, -0.0, 19.68], [7.12, 7.05, 19.69], [11.84, 4.94, 20.33], [2.38, 4.95, 20.34], [8.69, 4.94, 20.37], [5.54, 4.93, 20.4], [0.8, 2.84, 20.99], [10.25, 2.84, 21.02], [3.95, 2.84, 21.06], [7.1, 2.83, 21.1], [11.82, 0.7, 21.72], [2.37, 0.7, 21.75], [8.67, 0.69, 21.77], [5.52, 0.7, 21.79], [0.79, 5.66, 22.45], [10.25, 5.66, 22.47], [3.94, 5.66, 22.5], [7.1, 5.67, 22.53], [11.83, 3.53, 23.1], [2.34, 3.54, 23.12], [8.68, 3.53, 23.15], [5.5, 3.52, 23.17], [0.78, 1.39, 23.71], [10.25, 1.4, 23.74], [3.88, 1.41, 23.82], [7.1, 1.42, 23.92], [3.15, 0.36, 13.11]]}, "notes_on_the_results": {"doubts": ["For In in place of Mo, with one Mo vacancy, at the boundary: in this narrow cell it can travel through its periodic image, by a closed row of displaced atoms or by leaving a part of itself behind, which is no lone defect's route. Such forms, and the hops whose proposed paths do so, were set aside. ", "For In in place of Mo, with one Mo vacancy, at the boundary: its highest hop along [001] moves 6 atoms at once, by 8.3 Å in all, in a cell only 7.0 Å wide, so its barrier may depend on that width.", "For In in place of Mo, with one Mo vacancy, at the boundary: its highest hop along [1-20] moves 3 atoms at once, by 6.7 Å in all, in a cell only 7.0 Å wide, so its barrier may depend on that width.", "For In as an interstitial, or on a site beside an interstitial Mo atom, at the boundary: in this narrow cell it can travel through its periodic image, by a closed row of displaced atoms or by leaving a part of itself behind, which is no lone defect's route. Such forms, and the hops whose proposed paths do so, were set aside. ", "For In as an interstitial, or on a site beside an interstitial Mo atom, at the boundary: its highest hop along [1-20] moves 3 atoms at once, by 7.7 Å in all, in a cell only 7.0 Å wide, so its barrier may depend on that width."]}, "run_times": ["search for forms and paths on the learned potential PET-MAD, 57 runs (127 to 147 atoms): 2 to 2,597 s each on 8 vCPUs (AMD EPYC, AMD EPYC 9755, Intel Xeon).", "search for forms and paths on the learned potential PET-MAD, 4 runs (145 to 147 atoms): 1,272 to 11,290 s each on 16 vCPUs (AMD EPYC, Intel Xeon).", "force constants on the learned potential PET-MAD, from which DFT's optimiser starts, 59 runs (145 to 147 atoms): 35 to 566 s each on 8 vCPUs (AMD EPYC, AMD EPYC 9755, Intel Xeon).", "r²SCAN relaxations of forms, paths and saddles in the DFT code, 67 runs (145 to 147 atoms): 10 to 316 s each on one H100.", "r²SCAN single point, with a search for lower electronic states, in the DFT code, 31 runs (127 to 147 atoms): 32 to 55 s each on one H100.", "PBEsol stresses of the perfect crystal, for its lattice, in the DFT code (1 atoms): 5 s on 16 vCPUs (AMD EPYC).", "PBEsol single point, with a search for lower electronic states, in the DFT code, 14 runs (127 to 147 atoms): 22 to 27 s each on one H100.", "RPBE stresses of the perfect crystal, for its lattice, in the DFT code (1 atoms): 4 s on 16 vCPUs (AMD EPYC).", "RPBE single point, with a search for lower electronic states, in the DFT code, 14 runs (127 to 147 atoms): 16 to 30 s each on one H100.", "r²SCAN single point, with a search for lower electronic states, in the DFT code (146 atoms): 46 s on one H200.", "PBEsol single point, with a search for lower electronic states, in the DFT code (146 atoms): 21 s on one H200.", "RPBE single point, with a search for lower electronic states, in the DFT code (146 atoms): 22 s on one H200.", "r²SCAN relaxations of forms, paths and saddles in the DFT code, 5 runs (127 to 128 atoms): 353 to 1,142 s each on 8 vCPUs (AMD EPYC 9755).", "r²SCAN single point, with a search for lower electronic states, in the DFT code (128 atoms): 265 s on 16 vCPUs (AMD EPYC).", "PBEsol single point, with a search for lower electronic states, in the DFT code (128 atoms): 143 s on 16 vCPUs (AMD EPYC).", "RPBE single point, with a search for lower electronic states, in the DFT code (128 atoms): 108 s on 16 vCPUs (AMD EPYC)."]}